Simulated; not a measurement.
{"formula": "Zr6IrAu", "space_group": "I4/mmm", "property": "electric field gradients and quadrupole couplings", "method": {"name": "r²SCAN", "program": "dft", "known_error": "These runs use's own PAW data, which differ from the ground state's."}, "notes": ["The gradients are for atoms at rest. Vzz is the tensor's principal value of largest size. A coupling is the size of eQVzz/h, for the isotope's tabulated quadrupole moment Q (Stone, IAEA, INDC(NDS)-0833, 2021). A site's number counts its element's sites in the structure's order.", "Spin–orbit coupling is left out, which can move the gradients at and beside Ir and Au. In our tests it moved some heavy elements' by next to nothing, and Bi's in Bi₂Se₃ by over half."], "caution": "Some of these results are doubtful; see the notes after them.", "values": {"sites": {"Zr1": {"Vzz_1e21_V_per_m2": 5.13, "asymmetry": 0.0, "isotope": "91Zr", "quadrupole_coupling_size_MHz": 21.8, "highest_NQR_line_MHz": 6.54}, "Zr2": {"Vzz_1e21_V_per_m2": 1.97, "asymmetry": 0.41, "isotope": "91Zr", "quadrupole_coupling_size_MHz": 8.38, "highest_NQR_line_MHz": 2.44}, "Ir": {"Vzz_1e21_V_per_m2": -16.8, "asymmetry": 0.0, "isotope": "191Ir", "quadrupole_coupling_size_MHz": 332, "highest_NQR_line_MHz": 166}, "Au": {"Vzz_1e21_V_per_m2": -21.2, "asymmetry": 0.0, "Vzz_axis": "along c", "isotope": "197Au", "quadrupole_coupling_size_MHz": 280, "highest_NQR_line_MHz": 140}}}, "structure": {"cell": {"a": 4.736, "c": 14.866}, "sites": [["Zr", "4e", 0, 0, 0.2483], ["Zr", "8g", 0, 0.5, 0.1119], ["Ir", "2a", 0, 0, 0], ["Au", "2b", 0, 0, 0.5]], "relaxed_in": "r²SCAN", "starting_structure": "a calculated one from the Alexandria database"}, "ground_state": {"method": "r²SCAN", "program": "dft", "energy_above_hull_meV_per_atom": 85, "magnetic_order": "none"}, "notes_on_the_results": {"notes": ["By Löwdin's projections in the DFT code, Au's d orbitals hold 9.52 electrons, and dxy + dx²−y² − (dxz + dyz)/2 − dz² is −0.01, with z along the axis of Vzz. These counts move charge from anions to cations, so they compare only between sites with like neighbours, and to about 0.03 electron. A positive imbalance makes Vzz more positive, but uneven p orbitals, which aren't counted, often outweigh it.", "The gradient at Au is less sure than the known error says. Those of linear gold(I) were 11 to 38% too small, and those of square-planar gold(III) up to 1.9 mm/s off, most of all where the measured one is near zero.", "The gradient at Ir is less sure than the known error says.", "At Zr1, Zr2 and Ir, a coarser mesh of k-points may change the gradient by up to a quarter, or by 0.04 × 10²¹ V/m² where it is small."]}, "run_times": {"this_property": ["r²SCAN single point with electric field gradients (8 atoms, 2,304 k-points): 51 s on 4 vCPUs (Intel Xeon).", "r²SCAN single point with electric field gradients on a coarser k-mesh as a check (8 atoms, 1,125 k-points): 46 s on 4 vCPUs (Intel Xeon).", "r²SCAN single point (8 atoms, 512 k-points): 17 s on 4 vCPUs (AMD EPYC).", "Together these used 7.6 vCPU-minutes."]}}